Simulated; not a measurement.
{"formula": "U4CoGa12", "space_group": "Im-3m", "property": "Raman spectrum", "method": {"name": "harmonic modes at Γ, from force constants by displacements in r²SCAN", "program": "The DFT code, with our own scripts for the modes and their symmetries", "known_error": "In our tests on 8 metals, half of 23 measured Raman lines were met within 2.1%, but three were 13 to 15% off."}, "notes": ["The lines' areas aren't calculated.", "Scattering by magnons is left out.", "The k-points can move a metal's low modes far: in our tests a denser mesh raised one by half in one metal, and made a large imaginary one real in another.", "The vibrations are calculated without spin–orbit coupling, which can shift them with such heavy atoms.", "The remaining notes are on the crystal's structure and ground state.", "A partly filled 5f shell has several states in r²SCAN, and a calculation can end in one that is up to 0.1 eV per atom above the lowest, with another gap and another ranking of the magnetic orders. In our tests, r²SCAN's volumes for metals with moments on uranium ran from 4% too small to 7% too large.", "DFT can miss strong correlation in the 5f bands of uranium, so the real states at the Fermi level may be quite different.", "r²SCAN can give a metal moments that are too large, or that the real one lacks, and can choose the wrong order."], "caution": "Some of these results are doubtful; see the notes after them.", "structure": {"cell": {"a": 8.551}, "sites": [["U", "8c", 0.25, 0.25, 0.25], ["Co", "2a", 0, 0, 0], ["Ga", "12d", 0.25, 0, 0.5], ["Ga", "12e", 0.2816, 0, 0]], "relaxed_in": "r²SCAN", "starting_structure": "a calculated one from the Materials Project"}, "values": {"lines_allowed_by_symmetry": 5, "strongest_line_cm-1": null, "strongest_line_percent_of_area": null, "strongest_line_efficiency_1e-9_per_cm_per_sr": null, "total_efficiency_1e-9_per_cm_per_sr": null, "lines": [{"frequency_cm-1": 105, "symmetry": "Eg", "kinetic_energy_and_motion": "Ga 100%"}, {"frequency_cm-1": 145, "symmetry": "T2g", "kinetic_energy_and_motion": "Ga 100%"}, {"frequency_cm-1": 166, "symmetry": "T2g", "kinetic_energy_and_motion": "Ga 100%"}, {"frequency_cm-1": 172, "symmetry": "Eg", "kinetic_energy_and_motion": "Ga 100%"}, {"frequency_cm-1": 180, "symmetry": "A1g", "kinetic_energy_and_motion": "Ga 100%"}], "optical_modes_by_where_symmetry_allows_them": {"Raman": "A1g + 2Eg + 2T2g", "infrared": "6T1u", "neither Raman nor infrared": "A2g + A2u + Eu + 2T1g + 3T2u"}}, "ground_state": {"method": "r²SCAN", "program": "dft", "energy_above_hull_meV_per_atom": 0, "magnetic_order": "antiferromagnetic"}, "notes_on_the_results": {"notes": ["In r²SCAN the crystal has no gap, so any laser would be in resonance.", "A separate calculation of its harmonic spectrum, by frozen waves, found no imaginary mode at its own wavevectors.", "The remaining notes are on the crystal's structure and ground state.", "The ground state's moments on uranium are the spins alone, without the orbital moments that spin–orbit coupling brings. The real moments on uranium, and their order, may be quite different, and in many such metals they vanish."]}, "run_times": {"this_property": ["r²SCAN finite-difference Γ-point phonons with their ground state (34 atoms, 128 k-points, spin-polarised): 92 min on 16 vCPUs (Intel Xeon)."]}}